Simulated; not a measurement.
{"formula": "NbI5Br", "space_group": "Cm", "property": "relaxed structure and formation energy", "method": {"name": "r²SCAN+rVV10", "program": "dft", "known_error": "On crystals of molecules or chains in our tests, it missed measured formation enthalpies by 0.07 eV per atom and volumes by 3% on average. Its competing phases and elements may have used any of our builds. Put on one zero, their energies agreed within 0.13 meV per atom in nine of ten, but about one magnetic run in fifty ended in another state."}, "notes": ["The values with spin–orbit coupling rest on a further run, with no atom moved. All the others leave it out.", "The hull is built from a list of measured and predicted phases of these elements, in the same method. Most of those were relaxed by a learned potential and then loosely by DFT, which in a few left the potential's cell as it was.", "In our tests the cohesive energies of 22 transition metals missed by 0.4 eV per atom on average, and a compound carries its elements' errors in proportion.", "The states at the Fermi level are averaged over about 0.1 eV.", "A label such as I1 counts that element's sites, in the structure's order.", "The formation energy is relative to bcc Nb, solid I₂ and solid Br₂.", "Our list of phases has no other structure of this formula, so none was compared."], "caution": "Some of these results are doubtful; see the notes after them.", "structure": {"cell": {"a": 10.627, "b": 10.961, "c": 6.337, "beta": 122.93}, "sites": [["Nb", "2a", 0, 0, 0], ["I", "2a", 0.2706, 0, 0.9407], ["I", "2a", 0.3009, 0, 0.469], ["I", "2a", 0.7198, 0, 0.5913], ["I", "4b", 0.0365, 0.2396, 0.9678], ["Br", "2a", 0.9175, 0, 0.2884]], "relaxed_in": "r²SCAN+rVV10", "before_relaxation": {"source": "a calculated one from the Alexandria database", "space_group": "Cm", "cell": {"a": 11.065, "b": 11.85, "c": 6.39, "beta": 121.08}, "sites": [["Nb", "2a", 0, 0, 0], ["I", "2a", 0.2608, 0, 0.9311], ["I", "2a", 0.2854, 0, 0.4524], ["I", "2a", 0.7354, 0, 0.6078], ["I", "4b", 0.0294, 0.2231, 0.9578], ["Br", "2a", 0.9221, 0, 0.2931]]}}, "values": {"formation_energy_eV_per_atom": -0.416, "energy_above_hull_meV_per_atom": 118, "cohesive_energy_eV_per_atom": 2.63, "band_gap_eV": 0.0, "states_at_fermi_level_per_eV_per_atom": 0.08, "unenhanced_sommerfeld_coefficient_mJ_per_K2_per_mol_of_atoms": 0.19, "density_g_per_cm3": 4.33, "volume_Å3_per_atom": 44.25, "magnetic_order": "none", "formation_energy_with_spin_orbit_eV_per_atom": -0.412, "band_gap_with_spin_orbit_eV": 0.0, "states_at_fermi_level_with_spin_orbit_per_eV_per_atom": 0.09, "dimensions_of_bonding": 1, "is_polar": true, "nearest_neighbours_Å": {"Nb–Br": 2.42, "Nb–I": 2.68}, "neighbours": {"Nb": "1 Br at 2.42 Å and 5 I (3 at 2.68, 1 at 2.95 and 1 at 3.10 Å)", "I1": "1 Nb at 3.10 Å and 2 I at 3.18 Å", "I2": "1 Nb at 2.95 Å and 2 I at 3.18 Å", "I3": "1 Nb at 2.68 Å", "I4": "1 Nb at 2.68 Å", "Br": "1 Nb at 2.42 Å"}, "lowest_mixture_of_other_formulas": [{"formula": "NbI5", "space_group": "P-1", "share_of_atoms": 0.686, "formation_energy_eV_per_atom": -0.526, "structure_is_from": "the Materials Project"}, {"formula": "NbBr5", "space_group": "Pnma", "share_of_atoms": 0.171, "formation_energy_eV_per_atom": -1.008, "structure_is_from": "the Materials Project"}, {"formula": "I2", "share_of_atoms": 0.143}], "energy_above_that_mixture_meV_per_atom": 118}, "notes_on_the_results": {"notes": ["DFT reaches this structure both by itself and after a learned potential has taken the relaxation's first steps. No distortion of lower symmetry was looked for, except any that an order of spins or orbitals brings, so the crystal may be unstable against one.", "The strongest bonds, judged by their lengths, form chains, and the shortest contact between those is I–I at 3.95 Å.", "No lower state came from starting with parallel spins. The first, coarse run had moments, which died in the relaxation.", "In our runs, under 1% of the halogen-rich crystals that began from a measured structure were metals without moments. So the real crystal may distort, split its valences or take moments, and have a gap, though HSE06 seldom opened one in such a metal's own structure."]}, "run_times": {"relaxation_and_ground_state": ["The learned potential PET-MAD, first guess at the structure, which DFT may not use (7 atoms): 18 s on 4 vCPUs (Intel Xeon).", "r²SCAN+rVV10 single point, 3 runs (7 atoms): from 11 s (90 k-points, light settings) to 26 s (36 k-points, spin-polarised) on 4 vCPUs (Intel Xeon), summing to 55 s.", "r²SCAN+rVV10 single point, 2 runs (7 atoms, 90 k-points, spin-polarised, light settings): 9 to 17 s each on 16 vCPUs (Intel Xeon).", "r²SCAN+rVV10 relaxation, 5 runs (7 atoms): from 5 s (45 k-points, 2 steps) to 62 s (144 k-points, spin-polarised, 12 steps) on 16 vCPUs (Intel Xeon), summing to 2.9 min.", "r²SCAN+rVV10 single point with band energies (7 atoms, 150 k-points, bands at 213 k-points): 18 s on 16 vCPUs (Intel Xeon).", "r²SCAN+rVV10 single point with density of states (7 atoms, 75 k-points, 600-point k-mesh for the density of states): 12 s on 16 vCPUs (Intel Xeon).", "r²SCAN+rVV10+SOC single point with density of states (7 atoms, 75 k-points, 600-point k-mesh for the density of states): 49 s on 16 vCPUs (Intel Xeon).", "Together these used 80 vCPU-minutes."]}}